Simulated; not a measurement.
{"formula": "Ir4Zn2GaGe", "space_group": "P4/mmm", "property": "Bader charges", "method": {"name": "r²SCAN, with Bader's analysis of the density", "program": "our DFT code", "known_error": "In our tests on over 100 crystals, our DFT code's and VASP's mean charges of an element differed by 0.01 e in the median, and by about 0.3 e at most, in perchlorates, where our DFT code's match a calculation with all the electrons."}, "notes": ["A Bader charge is not an oxidation state: in a salt it's usually smaller, and in an alloy it also counts how the atoms share the space.", "Our own script averages the atoms' charges, and gives any maximum of the density on a bond between two like atoms of a non-metal or metalloid to those atoms.", "Electrons between the atoms, as in an electride, count as an atom's unless the density has a maximum there.", "The values leave out spin–orbit coupling."], "structure": {"cell": {"a": 4.256, "c": 6.027}, "sites": [["Ir", "4i", 0, 0.5, 0.2471], ["Zn", "1a", 0, 0, 0], ["Zn", "1d", 0.5, 0.5, 0.5], ["Ga", "1b", 0, 0, 0.5], ["Ge", "1c", 0.5, 0.5, 0]], "relaxed_in": "r²SCAN", "starting_structure": "a calculated one from the Open Quantum Materials Database"}, "values": {"mean_charges_e": {"Ir": -0.75, "Zn": 0.67, "Ga": 0.9, "Ge": 0.75}, "mean_basin_volumes_Å3": {"Ir": 17.5, "Zn": 9.3, "Ga": 9.8, "Ge": 10.9}}, "ground_state": {"method": "r²SCAN", "program": "our DFT code", "energy_above_hull_meV_per_atom": 19, "magnetic_order": "none"}, "run_times": {"this_property": ["Our DFT code, r²SCAN single point with Bader charges (8 atoms, 768 k-points): 25 s on 4 vCPUs (AMD EPYC)."]}}